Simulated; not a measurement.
{"formula": "Y3ScO6", "space_group": "R-3", "property": "Bader charges", "method": {"name": "r²SCAN, with Bader's analysis of the density", "program": "our DFT code", "known_error": "In our tests on over 100 crystals, our DFT code's and VASP's mean charges of an element differed by 0.01 e in the median, and by about 0.3 e at most, in perchlorates, where our DFT code's match a calculation with all the electrons."}, "notes": ["A Bader charge is not an oxidation state: in a salt it's usually smaller, and in an alloy it also counts how the atoms share the space.", "Our own script averages the atoms' charges, and gives any maximum of the density on a bond between two like atoms of a non-metal or metalloid to those atoms.", "The remaining notes are on the crystal's structure and ground state.", "The gap in r²SCAN is typically 20 to 30% too narrow, by our tests."], "values": {"mean_charges_e": {"Y": 2.21, "Sc": 2.09, "O": -1.45}, "mean_basin_volumes_Å3": {"Y": 12.9, "Sc": 8.4, "O": 15.6}}, "structure": {"cell": {"a": 9.444, "c": 10.956}, "sites": [["Y", "18f", 0.0412, 0.267, 0.2058], ["Sc", "3a", 0, 0, 0], ["Sc", "3b", 0, 0, 0.5], ["O", "18f", 0.0277, 0.1856, 0.8797], ["O", "18f", 0.0274, 0.2092, 0.4033]], "relaxed_in": "r²SCAN", "starting_structure": "a calculated one from the Materials Cloud three-dimensional crystals database, as copied in the data set Massive Atomic Diversity"}, "ground_state": {"method": "r²SCAN", "program": "our DFT code", "energy_above_hull_meV_per_atom": 0, "magnetic_order": "none"}, "run_times": {"this_property": ["Our DFT code, r²SCAN single point with Bader charges (20 atoms, 128 k-points): 22 s on 4 vCPUs (Intel Xeon)."]}}